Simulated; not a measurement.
{"formula": "CsZnMoF6", "space_group": "Imma", "property": "Bader charges", "method": {"name": "r²SCAN+U (U = 2.7 eV on Mo), with Bader's analysis of the density", "program": "our DFT code", "known_error": "In our tests on over 100 crystals, our DFT code's and VASP's mean charges of an element differed by 0.01 e in the median, and by about 0.3 e at most, in perchlorates, where our DFT code's match a calculation with all the electrons."}, "notes": ["A Bader charge is not an oxidation state: in a salt it's usually smaller, and in an alloy it also counts how the atoms share the space.", "Our own script averages the atoms' charges, and gives any maximum of the density on a bond between two like atoms of a non-metal or metalloid to those atoms.", "The remaining notes are on the crystal's structure and ground state.", "The gap in r²SCAN+U may be too narrow, but a U on Mo or W can also open a gap in a crystal that is really a metal.", "r²SCAN+U can choose the wrong magnetic order, or give one to a crystal that really has none."], "caution": "The crystal's structure or ground state is in some doubt; see the notes after the results.", "values": {"mean_charges_e": {"Cs": 0.95, "Zn": 1.53, "Mo": 2.17, "F": -0.78}, "mean_basin_volumes_Å3": {"Cs": 38.8, "Zn": 8.4, "Mo": 12.9, "F": 15.1}}, "structure": {"cell": {"a": 7.459, "b": 7.606, "c": 10.726}, "sites": [["Cs", "4e", 0, 0.25, 0.5964], ["Zn", "4c", 0.25, 0.25, 0.25], ["Mo", "4a", 0, 0, 0], ["F", "4e", 0, 0.25, 0.3057], ["F", "4e", 0, 0.25, 0.9198], ["F", "16j", 0.206, 0.0574, 0.1199]], "relaxed_in": "r²SCAN+U (U = 2.7 eV on Mo)", "starting_structure": "a calculated one from the Alexandria database"}, "ground_state": {"method": "r²SCAN+U", "program": "our DFT code", "energy_above_hull_meV_per_atom": 0, "magnetic_order": "ferromagnetic", "kind_of_order_is_decided_in_this_method": false}, "notes_on_the_results": {"notes": ["The remaining notes are on the crystal's structure and ground state.", "The magnetic order is undecided, since the lowest states are too close to rank with confidence.", "The gap depends on the order: in r²SCAN+U and on the same k-points, another state, with opposed spins and no net moment, has a gap that is 0.11 eV wider."]}, "run_times": {"this_property": ["Our DFT code, r²SCAN+U single point with Bader charges (18 atoms, 128 k-points, spin-polarised): 28 s on 16 vCPUs (Intel Xeon)."]}}